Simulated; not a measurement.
{"formula": "VAl10", "space_group": "Fd-3m", "property": "surface energy and work function", "of": {"face": "(1 1 0)", "terminations": ["5 Al, with 2 Al at 1.03 Å beneath it as cut", "VAl5, with 5 Al at 1.37 Å beneath it as cut"]}, "method": {"name": "r²SCAN on a slab", "program": "dft", "known_error": "In our r²SCAN tests, work functions were 0.2 eV too low on average and up to 0.7 (37 faces of 16 crystals), and five elements' mean surface energies within 21% of measurement; compounds' are untested."}, "notes": ["The surface stress is rough: in our test on one face of a metal, it went from 0.8 to 1.9 N/m with the mesh and the thickness.", "The cut breaks 38.5 Al–Al (2.65 to 3.05 Å) and 6.9 V–Al (2.54 to 2.81 Å) bonds per nm², for the two new faces together.", "The slab's two sides differ, so its energy and stress are their means, and any pair of numbers is in the order of the terminations.", "The slab is bare and stoichiometric. A learned potential (PET-OMat) chose its cut and starting positions, from which r²SCAN relaxed it, with its middle held. A reconstruction may have been missed, and no other thickness was tried."], "values": {"mean_surface_energy_J_per_m2": 1.3, "work_function_eV": [4.12, 4.43], "mean_tensile_surface_stress_averaged_over_directions_N_per_m": 1.3, "outer_atoms_move_out_from_slab_middle_A": [{"Al": {"least": -0.17, "greatest": 0.09}}, {"V": -0.16, "Al": {"least": -0.48, "greatest": 0.35}}]}, "structure": {"origin_choice": 2, "cell": {"a": 14.336}, "sites": [["V", "16c", 0, 0, 0], ["Al", "16d", 0.5, 0.5, 0.5], ["Al", "48f", 0.2648, 0.125, 0.125], ["Al", "96g", 0.0597, 0.0597, 0.8233]], "relaxed_in": "r²SCAN", "starting_structure": "a calculated one from the Materials Project", "slab": {"atoms": 132, "thickness_A": 15.2, "surface_cell": {"a": 10.14, "b": 14.34, "gamma": 90.0}}}, "ground_state": {"method": "r²SCAN", "program": "dft", "energy_above_hull_meV_per_atom": 25, "magnetic_order": "none"}, "notes_on_the_results": {"notes": ["Another cut of this face gives 1.27 J/m², as the mean of its two sides."]}, "run_times": {"this_property": ["The learned potential PET-OMat, first guess at the structure, which DFT may not use (44 atoms): 8 s on 4 vCPUs (Intel Xeon).", "The learned potential PET-OMat, screening and relaxations of candidate slabs, 5 runs: from 9 s (at most 112 atoms) to 4.3 min (at most 200 atoms, 5 faces) on 16 vCPUs, summing to 9.7 min.", "r²SCAN relaxation in a fixed cell, 5 runs (cell with vacuum): from 2.0 min (88 atoms, 16 k-points, 4 steps) to 17 min (132 atoms, 12 k-points, 5 steps) on 16 vCPUs (AMD EPYC), summing to 47 min.", "r²SCAN single point, 8 runs: from 51 s (44 atoms, 288 k-points) to 9.4 min (132 atoms, 24 k-points, cell with vacuum) on 16 vCPUs, summing to 30 min.", "Together these used 23 vCPU-hours.", "These runs were for 5 cuts of its faces together."]}}